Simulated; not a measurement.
{"material": "amorphous SiO₂/largely crystalline HfO₂ with an oxide layer of 50% La and 50% Ta", "family": "dipole layers between amorphous silica and largely crystalline hafnia", "design": {"dopant": "La", "codopant": "Ta", "share": 50}, "added_cations_1e14_per_cm2": {"La": 3.63, "Ta": 3.63}, "method": "Learned potentials made this structure. NEP89 quenched the two films, and PET-MAD relaxed them, and then, with every mass set to 25 u, melted the middle of the stack at 5000 K, held it at 3200 K for 4.5 ps, cooled it to 1400 K in 9 ps and then to 100 K, and relaxed it. r²SCAN at 500 eV (PAW, Γ point, dipole correction) then relaxed it for up to 12 steps, towards 0.12 eV/Å. Atoms tagged 0 stayed where the potentials put them, and those tagged 2 moved as one body. The undoped stacks' and crystalline oxides' values were calculated beforehand in the DFT code, with the same PAW files. A threshold shift is the vacuum step of a blank, which is the same stack with a layer of HfO₂, less this stack's.", "check_against_measurements": "This method missed its check: for six elements, differences between mean shifts were 0.32 V off, where 0.25 was allowed and predicting no change gives 0.44. That supports a large change's direction, and not its size. The other quantities are unchecked.", "limits": "There is no silicon channel, gate metal or fixed charge, and the layer was put at the interface by hand. The potentials have no explicit long-range electrostatics. PET-MAD's energies favour large dipoles more than r²SCAN's do, so it probably exaggerates differences between layers. The slab's free faces can set its gap. The melt's height is fixed by an assumed volume for each oxide, which the added thickness mostly repeats.", "note": "This is one small glass. Its step scatters from glass to glass by 0.6 to 1.2 V, depending on the layer, so only the mean of many is a prediction. A state's shares are as the DFT code divides it among the atoms, and another division would give other shares.", "zero_of_the_shifts": "The blank only adds HfO₂ to HfO₂, which should shift nothing, yet its vacuum step lies 0.26 ± 0.05 V from that of the stack with no layer, for an unknown cause. So the zero of these shifts is unsure by about that much, and those from the blank were mostly more negative than the measured ones.", "threshold_shift_of_all_cells_V": {"mean": -0.384, "standard_error": 0.066, "cells": 128, "mean_from_the_stack_with_no_layer": -0.119}, "r2SCAN": {"vacuum_step_hafnia_less_silica_eV": -2.072, "slab_gap_eV": 3.305, "highest_filled_state_shares": {"Si": 0.04, "O": 0.95, "Hf": 0.0, "La": 0.01, "Ta": 0.0}, "lowest_empty_state_shares": {"Si": 0.0, "O": 0.4, "Hf": 0.59, "La": 0.0, "Ta": 0.01}, "threshold_shift_V": -0.07, "largest_force_left_eV_per_angstrom": 1.318, "dopants": {"La": {"effective_coordination_number": 5.95, "oxygen_bond_angstrom": 2.472, "share_of_its_oxygens_on_Si": 0.41, "share_of_its_oxygens_on_Hf": 0.45}, "Ta": {"effective_coordination_number": 4.5, "oxygen_bond_angstrom": 1.909, "share_of_its_oxygens_on_Si": 0.24, "share_of_its_oxygens_on_Hf": 0.41}}, "Si_O_Si_bridges": 42, "oxygens_on_one_Si": 12, "O_O_bonds": 0}, "structure_from_the_learned_potentials": {"cell_angstrom": [10.5, 10.5, 30.0], "elements": "Si Si O O O Si O Si Si O O Si O O Si O O O O O O Si O O Si Si Si Si O O O Si O O O O Si O Si O O O O O Si O O O Si O O Si O Si O O Si O O O Si O Si O O O O O Si O Si O Hf O Hf O O O O O O O O O Hf Hf Hf Hf O O O O O O O Hf Hf Hf O O O O O Hf Hf O O O O Hf O Hf O O O Hf O Hf Hf O Hf O O Hf O O O O Hf Hf Hf O Hf O O O O O Hf O Hf O O O O O La O O O O O Ta La Ta O O O O O La La O Ta Ta O O O", "tags": "110100111011100001001011010000100110001000000011011111000101111100111011111111111121212121222112112221222221222212122122121212212121112121111222111111111111111111111111", "positions_angstrom": [[7.755, 0.006, 16.117], [5.723, 7.548, 9.646], [6.332, 1.3, 5.322], [3.022, 4.745, 12.847], [5.314, 8.679, 8.529], [4.929, 1.329, 6.176], [5.088, 2.492, 10.935], [8.232, 4.894, 10.445], [10.217, 10.245, 11.874], [9.841, 3.925, 7.049], [6.747, 4.549, 11.093], [6.972, 8.519, 13.96], [2.702, 1.885, 9.945], [1.359, 10.039, 5.568], [8.41, 9.022, 7.516], [3.289, 8.158, 5.749], [5.456, 6.79, 6.545], [6.599, 0.343, 17.216], [3.045, 9.826, 7.761], [9.927, 9.384, 7.087], [4.488, 6.637, 10.146], [8.284, 3.799, 7.51], [4.408, 0.007, 10.091], [6.661, 8.169, 10.813], [10.483, 0.13, 6.214], [8.267, 8.161, 10.429], [7.74, 1.018, 6.096], [6.879, 6.454, 7.24], [4.402, 2.863, 6.256], [0.426, 1.409, 7.084], [0.412, 0.861, 10.887], [3.821, 6.833, 6.528], [3.861, 0.31, 5.485], [7.204, 2.052, 12.405], [7.706, 1.096, 14.912], [8.003, 7.577, 6.911], [0.567, 2.962, 7.475], [3.082, 6.84, 8.006], [1.188, 2.235, 10.378], [7.867, 2.301, 7.083], [8.279, 9.181, 9.108], [9.19, 0.723, 5.342], [6.716, 6.516, 8.859], [3.444, 5.372, 5.901], [4.472, 10.071, 8.535], [1.948, 3.514, 6.901], [7.046, 9.912, 13.072], [3.646, 10.159, 15.038], [2.856, 9.693, 6.131], [7.143, 6.015, 17.32], [1.288, 3.274, 11.659], [3.429, 5.79, 9.226], [5.402, 8.225, 14.261], [7.781, 0.838, 13.289], [8.104, 3.951, 9.102], [0.556, 2.949, 9.093], [3.469, 4.04, 6.851], [9.314, 9.012, 11.348], [7.447, 10.14, 6.878], [2.776, 7.848, 14.14], [6.211, 3.216, 11.83], [3.382, 1.089, 12.367], [1.746, 4.898, 11.773], [7.628, 4.247, 15.168], [3.98, 4.497, 8.356], [5.157, 0.792, 7.709], [2.298, 5.311, 10.278], [9.354, 0.685, 12.9], [3.917, 1.345, 10.892], [7.414, 4.981, 6.815], [3.993, 8.584, 14.949], [8.671, 6.553, 10.402], [7.691, 7.213, 20.556], [9.243, 2.966, 21.043], [7.61, 3.951, 20.35], [9.403, 2.72, 16.647], [0.939, 6.809, 18.73], [7.623, 9.005, 15.462], [9.224, 4.299, 11.522], [3.772, 2.674, 14.899], [3.902, 2.317, 18.796], [6.361, 5.604, 20.454], [2.378, 9.65, 24.67], [5.857, 8.003, 21.074], [2.375, 2.966, 23.144], [2.776, 4.034, 19.201], [5.875, 8.215, 23.15], [7.694, 10.466, 19.063], [4.126, 6.812, 22.664], [5.833, 2.939, 20.998], [9.377, 9.646, 24.674], [7.625, 9.334, 22.857], [2.375, 1.59, 24.616], [9.419, 0.39, 20.077], [2.119, 4.374, 17.338], [4.128, 0.301, 24.241], [0.522, 9.506, 20.538], [5.162, 6.337, 17.322], [2.376, 6.841, 24.619], [0.626, 9.334, 22.854], [0.629, 6.813, 22.663], [7.802, 8.51, 18.973], [0.626, 4.084, 22.851], [5.876, 2.967, 23.144], [7.627, 0.3, 24.242], [2.374, 4.399, 24.671], [7.624, 6.814, 22.663], [0.67, 2.049, 18.426], [4.125, 1.563, 22.66], [7.626, 5.55, 24.243], [0.628, 1.562, 22.658], [9.376, 2.966, 23.144], [2.712, 5.564, 20.617], [5.877, 4.395, 24.673], [0.473, 9.22, 18.543], [4.126, 5.55, 24.245], [7.627, 1.562, 22.66], [2.395, 8.225, 18.059], [0.627, 5.55, 24.242], [9.376, 6.837, 24.617], [0.543, 2.175, 20.41], [4.126, 4.084, 22.856], [1.759, 0.471, 20.475], [9.376, 8.216, 23.148], [2.599, 10.199, 17.71], [4.129, 9.336, 22.853], [9.376, 1.586, 24.613], [4.067, 7.952, 16.488], [2.377, 8.217, 23.147], [4.47, 1.561, 20.539], [0.627, 0.301, 24.24], [1.975, 8.105, 20.881], [4.512, 6.498, 20.529], [7.699, 7.245, 13.402], [5.875, 9.644, 24.678], [7.45, 3.4, 18.484], [9.377, 4.397, 24.671], [2.554, 2.807, 20.975], [0.669, 0.388, 17.298], [9.541, 8.034, 21.06], [0.667, 6.102, 20.524], [5.877, 1.584, 24.611], [7.627, 4.084, 22.854], [5.873, 6.836, 24.619], [0.771, 4.202, 19.825], [9.858, 5.207, 16.792], [4.217, 1.103, 16.753], [0.76, 5.916, 12.446], [5.932, 0.376, 19.907], [8.946, 5.616, 20.189], [0.57, 10.212, 15.319], [0.889, 9.601, 12.805], [0.682, 3.495, 16.481], [9.238, 5.463, 13.468], [1.02, 8.54, 14.504], [5.668, 3.897, 13.221], [0.764, 3.759, 14.682], [4.618, 5.377, 15.669], [4.48, 5.105, 18.723], [4.198, 7.575, 18.872], [9.58, 7.53, 17.189], [1.767, 1.5, 13.81], [1.358, 7.969, 16.389], [4.194, 4.295, 14.213], [8.196, 4.245, 16.857], [1.708, 1.825, 16.192], [9.019, 10.41, 17.178], [10.059, 7.48, 14.692]]}, "structure_after_r2SCAN": {"cell_angstrom": [10.5, 10.5, 30.0], "elements": "Si Si O O O Si O Si Si O O Si O O Si O O O O O O Si O O Si Si Si Si O O O Si O O O O Si O Si O O O O O Si O O O Si O O Si O Si O O Si O O O Si O Si O O O O O Si O Si O Hf O Hf O O O O O O O O O Hf Hf Hf Hf O O O O O O O Hf Hf Hf O O O O O Hf Hf O O O O Hf O Hf O O O Hf O Hf Hf O Hf O O Hf O O O O Hf Hf Hf O Hf O O O O O Hf O Hf O O O O O La O O O O O Ta La Ta O O O O O La La O Ta Ta O O O", "tags": "110100111011100001001011010000100110001000000011011111000101111100111011111111111121212121222112112221222221222212122122121212212121112121111222111111111111111111111111", "positions_angstrom": [[7.448, 0.395, 15.974], [5.74, 7.564, 9.648], [6.332, 1.3, 5.322], [2.903, 4.624, 13.086], [5.314, 8.679, 8.529], [4.929, 1.329, 6.176], [5.006, 2.54, 10.753], [8.152, 4.917, 10.433], [10.192, 10.315, 11.83], [9.841, 3.925, 7.049], [6.648, 4.616, 11.003], [6.744, 8.742, 13.965], [2.669, 1.824, 9.848], [1.359, 10.039, 5.568], [8.41, 9.022, 7.516], [3.289, 8.158, 5.749], [5.456, 6.79, 6.545], [6.204, 0.823, 16.954], [3.045, 9.826, 7.761], [9.927, 9.384, 7.087], [4.506, 6.656, 10.138], [8.284, 3.799, 7.51], [4.399, -0.01, 10.098], [6.676, 8.186, 10.819], [10.483, 0.13, 6.214], [8.277, 8.188, 10.425], [7.74, 1.018, 6.096], [6.879, 6.454, 7.24], [4.402, 2.863, 6.256], [0.426, 1.409, 7.084], [0.378, 0.86, 10.786], [3.821, 6.833, 6.528], [3.861, 0.31, 5.485], [7.148, 2.108, 12.156], [7.594, 1.353, 14.696], [8.003, 7.577, 6.911], [0.567, 2.962, 7.475], [3.082, 6.84, 8.006], [1.192, 2.213, 10.338], [7.867, 2.301, 7.083], [8.279, 9.181, 9.108], [9.19, 0.723, 5.342], [6.716, 6.516, 8.859], [3.444, 5.372, 5.901], [4.472, 10.071, 8.535], [1.948, 3.514, 6.901], [7.027, 10.01, 12.949], [3.118, 10.446, 15.025], [2.856, 9.693, 6.131], [6.53, 6.307, 17.39], [1.299, 3.255, 11.621], [3.455, 5.792, 9.231], [5.135, 8.758, 14.146], [7.718, 0.967, 13.112], [8.104, 3.951, 9.102], [0.556, 2.949, 9.093], [3.469, 4.04, 6.851], [9.359, 9.001, 11.354], [7.447, 10.14, 6.878], [2.584, 8.039, 14.234], [6.089, 3.267, 11.69], [3.34, 1.202, 12.312], [1.797, 4.862, 11.824], [6.147, 4.11, 15.566], [3.98, 4.497, 8.356], [5.157, 0.792, 7.709], [2.422, 5.251, 10.359], [9.287, 0.802, 12.756], [3.887, 1.362, 10.829], [7.414, 4.981, 6.815], [3.749, 8.933, 14.941], [8.656, 6.573, 10.415], [6.874, 7.683, 20.442], [8.451, 3.376, 21.001], [6.832, 4.388, 20.377], [8.756, 3.126, 16.71], [-0.043, 7.187, 18.718], [7.348, 9.335, 15.457], [9.111, 4.346, 11.553], [3.608, 2.815, 15.08], [3.142, 2.75, 18.701], [5.578, 6.037, 20.319], [1.568, 10.066, 24.596], [5.053, 8.404, 21.009], [1.566, 3.382, 23.071], [1.889, 4.392, 19.027], [5.066, 8.63, 23.076], [7.028, 10.974, 18.884], [3.316, 7.227, 22.59], [5.028, 3.359, 20.943], [8.568, 10.062, 24.601], [6.816, 9.749, 22.784], [1.566, 2.006, 24.543], [8.726, 0.891, 19.941], [1.196, 4.927, 17.222], [3.318, 0.716, 24.168], [-0.263, 9.896, 20.458], [4.538, 6.699, 17.327], [1.567, 7.256, 24.546], [-0.184, 9.749, 22.78], [-0.181, 7.228, 22.589], [7.044, 9.029, 18.895], [-0.184, 4.499, 22.778], [5.066, 3.382, 23.071], [6.818, 0.715, 24.169], [1.564, 4.814, 24.597], [6.815, 7.229, 22.59], [0.256, 2.539, 18.366], [3.315, 1.978, 22.587], [6.817, 5.966, 24.169], [-0.181, 1.977, 22.585], [8.567, 3.381, 23.07], [1.858, 5.93, 20.5], [5.068, 4.81, 24.6], [-0.187, 9.606, 18.478], [3.316, 5.966, 24.171], [6.818, 1.977, 22.586], [1.64, 8.563, 18.241], [-0.183, 5.965, 24.168], [8.567, 7.252, 24.543], [-0.248, 2.566, 20.32], [3.317, 4.5, 22.782], [0.972, 0.869, 20.435], [8.567, 8.631, 23.075], [2.03, 10.506, 17.776], [3.32, 9.752, 22.779], [8.567, 2.001, 24.539], [3.936, 8.464, 16.502], [1.568, 8.632, 23.073], [3.659, 2.004, 20.435], [-0.182, 0.716, 24.167], [1.226, 8.527, 20.766], [3.7, 6.811, 20.49], [7.378, 7.335, 13.688], [5.066, 10.06, 24.605], [6.809, 3.716, 18.538], [8.567, 4.812, 24.598], [1.771, 3.215, 20.895], [0.204, 0.8, 17.29], [8.699, 8.529, 21.003], [-0.191, 6.435, 20.488], [5.068, 2.0, 24.538], [6.817, 4.5, 22.781], [5.064, 7.251, 24.546], [-0.104, 4.581, 19.756], [8.964, 5.567, 16.228], [3.831, 1.279, 16.928], [0.762, 5.918, 12.36], [5.138, 0.921, 19.531], [8.151, 6.037, 20.283], [0.232, 10.434, 15.418], [0.877, 9.852, 12.846], [-0.013, 3.828, 16.302], [9.207, 5.72, 13.338], [0.874, 8.842, 14.575], [5.51, 3.846, 13.092], [0.095, 4.013, 14.487], [4.128, 5.745, 15.689], [3.636, 5.473, 18.648], [3.448, 7.936, 18.892], [8.99, 7.818, 16.874], [1.712, 1.722, 13.78], [1.012, 8.14, 16.448], [4.251, 4.36, 14.369], [7.36, 4.538, 16.863], [1.137, 2.243, 16.106], [8.575, 10.869, 17.15], [9.894, 7.811, 14.457]]}, "run_times": ["melt and quench of 2 cells with the learned potential PET-MAD, 64 runs (168 atoms): 2,310 to 6,753 s each on 4 vCPUs (AMD EPYC, Intel Xeon).", "r²SCAN relaxation, 128 runs (168 atoms): 128 to 709 s each on 16 vCPUs (AMD EPYC, Intel Xeon).", "HSE06 single point, 4 runs (168 atoms): 451 to 754 s each on 16 vCPUs (AMD EPYC)."]}